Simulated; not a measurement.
{"formula": "SrPt2Si", "space_group": "P6_222", "property": "Bader charges", "method": {"name": "r²SCAN, with Bader's analysis of the density", "program": "our DFT code", "known_error": "In our tests on over 100 crystals, our DFT code's and VASP's mean charges of an element differed by 0.01 e in the median, and by about 0.3 e at most, in perchlorates, where our DFT code's match a calculation with all the electrons."}, "notes": ["A Bader charge is not an oxidation state: in a salt it's usually smaller, and in an alloy it also counts how the atoms share the space.", "Our own script averages the atoms' charges, and gives any maximum of the density on a bond between two like atoms of a non-metal or metalloid to those atoms.", "Electrons between the atoms, as in an electride, count as an atom's unless the density has a maximum there.", "The values leave out spin–orbit coupling."], "structure": {"cell": {"a": 6.158, "c": 7.405}, "sites": [["Sr", "3c", 0.5, 0, 0], ["Pt", "6i", 0.1308, 0.2616, 0], ["Si", "3d", 0.5, 0, 0.5]], "relaxed_in": "r²SCAN", "starting_structure": "a calculated one, made by putting other elements into a structure from the Materials Project or the Crystallography Open Database and relaxing it with the learned potential PET-OMat"}, "values": {"mean_charges_e": {"Sr": 1.43, "Pt": -1.37, "Si": 1.3}, "mean_basin_volumes_Å3": {"Sr": 17.9, "Pt": 25.6, "Si": 12.1}}, "ground_state": {"method": "r²SCAN", "program": "our DFT code", "energy_above_hull_meV_per_atom": 0, "magnetic_order": "none"}, "run_times": {"this_property": ["Our DFT code, r²SCAN single point with Bader charges (12 atoms, 448 k-points): 45 s on 4 vCPUs (AMD EPYC)."]}}